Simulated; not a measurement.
{"formula": "C11H20N2O4", "space_group": "P-1", "property": "orbital make-up of the electronic states", "method": {"name": "r²SCAN+rVV10, with Löwdin's projections of the states", "program": "our DFT code", "known_error": "In our tests on 61 crystals, our DFT code and VASP agreed within 0.05 eV on a centre and 1 point on a share nine times in ten, but another choice of orbitals often changes a share by 10 to 60% of itself, and typically moves a centre by 0.1 eV, or by 0.3 for an early metal's d and 0.7 for a metal's p."}, "notes": ["Our DFT code projects the states on free atoms' orbitals, made orthogonal by Löwdin's method, and our own script averages over energy, so counts and shares are approximate.", "A shell's centre is the mean energy of the middle 80% of its filled states, over all its element's atoms, and its marks are the means around their 10% and 90% points. Its count includes its share of the bonds, so a formally empty shell has one too.", "What a shell has below the lowest energy that is counted, as in the 2s bands of N, O and F, is left out, so its count can be short.", "Energies are from the valence-band top, and states are counted down to −12 eV. A shell may have gaps between its marks, so its centre is a mean and needn't be a level. Weight in a distant band can pull a mark far out, and the centre too.", "The shares of the highest filled and the lowest empty state are means over any states that are degenerate with them. Those within 0.3 eV can differ, since a flatter band nearby can outweigh that state.", "The rest of the states lies in shells that aren't named, such as most elements' outer s, or in no orbital, as between the atoms.", "The remaining notes are on the crystal's structure and ground state.", "In a crystal of molecules, the gap in r²SCAN+rVV10 was typically 35 to 45% narrower than by G₀W₀ in our tests."], "structure": {"cell": {"a": 6.747, "b": 7.396, "c": 12.007, "alpha": 100.71, "beta": 104.65, "gamma": 105.07}, "sites": [["C", "2i", 0.0041, 0.4233, 0.1855], ["C", "2i", 0.2081, 0.2274, 0.132], ["C", "2i", 0.2081, 0.2466, 0.4683], ["C", "2i", 0.2998, 0.7634, 0.1685], ["C", "2i", 0.2982, 0.2661, 0.6785], ["C", "2i", 0.3229, 0.5539, 0.6081], ["C", "2i", 0.3382, 0.5663, 0.1455], ["C", "2i", 0.353, 0.0758, 0.6682], ["C", "2i", 0.3739, 0.0972, 0.8675], ["C", "2i", 0.403, 0.8857, 0.299], ["C", "2i", 0.4145, 0.3879, 0.8097], ["H", "2i", 0.0083, 0.5608, 0.2391], ["H", "2i", 0.0733, 0.693, 0.7801], ["H", "2i", 0.0377, 0.2278, 0.461], ["H", "2i", 0.0955, 0.6018, 0.9078], ["H", "2i", 0.106, 0.1863, 0.0376], ["H", "2i", 0.1287, 0.7493, 0.1352], ["H", "2i", 0.136, 0.1218, 0.1751], ["H", "2i", 0.1228, 0.2296, 0.6657], ["H", "2i", 0.1577, 0.544, 0.6089], ["H", "2i", 0.2272, 0.1038, 0.4466], ["H", "2i", 0.2481, 0.3224, 0.403], ["H", "2i", 0.2726, 0.9749, 0.5796], ["H", "2i", 0.2888, 0.5102, 0.0475], ["H", "2i", 0.3091, 0.0188, 0.9256], ["H", "2i", 0.3512, 0.6159, 0.5359], ["H", "2i", 0.3664, 0.2164, 0.1329], ["H", "2i", 0.3889, 0.6985, 0.3911], ["H", "2i", 0.3727, 0.0248, 0.3053], ["H", "2i", 0.3708, 0.5194, 0.8286], ["H", "2i", 0.4379, 0.6518, 0.6917], ["O", "2i", 0.2738, 0.9799, 0.7497], ["O", "2i", 0.3178, 0.7977, 0.3791], ["O", "2i", 0.3269, 0.2722, 0.8815], ["O", "2i", 0.4022, 0.8701, 0.0971], ["N", "2i", 0.2232, 0.4214, 0.1952], ["N", "2i", 0.3516, 0.3627, 0.5883]], "relaxed_in": "r²SCAN+rVV10", "starting_structure": "a measured one from the Crystallography Open Database"}, "values": {"filled_shells": {"C 2p": {"electrons_per_atom": 2.7, "centre_eV": -5.84, "lower_mark_eV": -9.3, "upper_mark_eV": -3.0}, "H 1s": {"electrons_per_atom": 0.7, "centre_eV": -5.57, "lower_mark_eV": -9.7, "upper_mark_eV": -2.4}, "O 2p": {"electrons_per_atom": 4.4, "centre_eV": -4.48, "lower_mark_eV": -8.8, "upper_mark_eV": -1.4}, "N 2p": {"electrons_per_atom": 3.3, "centre_eV": -4.0, "lower_mark_eV": -7.8, "upper_mark_eV": -0.2}}, "shares_within_0.3_eV_of_the_valence_band_top_percent": {"N 2p": 60, "H 1s": 20, "C 2p": 10, "O 2p": 3, "the rest": 7}, "shares_within_0.3_eV_of_the_conduction_band_bottom_percent": {"H 1s": 42, "C 2p": 16, "N 2p": 3, "O 2p": 2, "the rest": 37}, "shares_of_the_highest_filled_state_percent": {"N 2p": 59, "H 1s": 19, "C 2p": 11, "O 2p": 4, "the rest": 7}, "shares_of_the_lowest_empty_state_percent": {"H 1s": 46, "C 2p": 12, "N 2p": 3, "O 2p": 1, "the rest": 38}}, "ground_state": {"method": "r²SCAN+rVV10", "program": "our DFT code", "energy_above_hull_meV_per_atom": 211, "magnetic_order": "none"}, "notes_on_the_results": {"notes": ["The remaining notes are on the crystal's structure and ground state.", "Its volume ends 6% smaller than in the measured structure from which it began. The calculation leaves out thermal and zero-point expansion."]}, "run_times": {"this_property": ["Our DFT code, r²SCAN+rVV10 single point with density of states (74 atoms, 48 k-points, 360-point k-mesh for the density of states): 2.3 min on 16 vCPUs (AMD EPYC)."]}}